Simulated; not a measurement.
{"conductor": "Cu (fcc)", "boundary": "Σ9 (221)[1-10] symmetric tilt boundary", "disorientation_deg": 38.9, "guest": "Ta", "series": ["The resistance that guests add to the Σ9 (221)[1-10] symmetric tilt boundary of Cu (fcc)", "The resistance that Ta adds to conductors' grain boundaries"], "method": "Landauer transmission at zero bias between two semi-infinite perfect crystals, from plane-wave PAW DFT in our DFT code, in r²SCAN, PBEsol and LAK (the meta-GGA of Lebeda, Aschebrock and Kümmel), all on one structure. The junction's potential comes from a slab of 80 atoms, with about 15 Å or more of each crystal, k-points that span 38 Å or more, a Gaussian smearing of 0.1 eV and no search for lower electronic states. Each crystal's potential comes from a bulk run of its own. The plane waves fade out smoothly around 450 eV in r²SCAN, 360 eV in PBEsol and 570 eV in LAK. The conductance per area, G, is averaged over the electrons' energies at 300 K, with the atoms at rest, and is summed over 1,019 inequivalent k-points in r²SCAN, which the program refined. With G₁ and G₂ the perfect crystals' ballistic conductances, the specific resistance is 1/G − (1/G₁ + 1/G₂)/2, a formula that takes the arriving electrons' directions to be randomised. 1 fΩ m² is 10⁻¹⁵ Ω m². Those sizes and methods are of the cell with 5.21 guests per nm². The clean boundary has the same cutoffs, in its own repeat.", "structure_found_by": "The clean boundary is flat, ordered and at 0 K. 1,177 trials on interatomic potentials, ranked by the learned potential PET-MAD, proposed its forms. r²SCAN relaxed the best in a periodic bicrystal, whose boundaries are about 12 Å apart, and this is the lowest that ended soundly, or the simplest that ties with it. It was then set between two perfect crystals at r²SCAN's lattice, which were held at the offset of that bicrystal's grains, and r²SCAN relaxed the 18 Å between them again, in a slab with about 7 Å or more of each. At 1.3 guests per nm², a learned potential proposed the guest's sites, r²SCAN relaxed 6 of them, and the lowest sound one was taken. Each denser cell starts from that site in a smaller repeat, with no new search, so it needn't be the lowest form at its coverage, and whether it would form wasn't calculated. Every cell was relaxed as a bicrystal with guests at one of its two boundaries, whose grains could part and slide, and then between perfect crystals as the clean one was. The guests are an ordered array, and not a random one. The dilute guest had no moment over 0.1 μB, so no cell has spin.", "tests": "On 15 ordered grain boundaries in 11 conductors, 25 Å of each crystal in the slab changed the resistance by at most 0.5%. Relaxing a region about 10 Å thicker around each of those boundaries changed its resistance by at most 2%. As a second code, SIESTA with TBtrans repeated 200 of our smaller ordered boundaries in PBEsol, on the same structures and by the same formula. Of those, 95 had a guest, and 183 were drawn at random. It gave no result on 2 more. Our DFT code's whole resistance differed from SIESTA's by a median 1.3%, and by at most 20%. In seven null tests, in which the guest was the host's own atom in a shaken supercell, the resistance came within 1.5% of the clean boundary's, and our margin for a real change is twice that. Without the refined run, what the guests add in the main method moved by a median 0.2% of the clean boundary's resistance, and by at most 3%, in 51 cells of 19 cases. A null test at copper's coherent twin was then 3.6% off, so without that run the margin is 7% at a boundary that reflects under a tenth.", "lab_check": "We found no usable measurement of what a known amount of an impurity adds to a boundary's resistance. On elemental metals' clean boundaries this method missed its lab check, as in earlier studies, since real polycrystals resisted up to several times as much.", "the_dilute_site": {"about": "In r²SCAN, PBEsol and RPBE, on r²SCAN's structures, scaled to each method's lattice, at a fixed length and at 0 K. A negative energy favours the boundary over the guest's lowest site in the bulk. In 20 tests, twice the area moved such an energy by about 0.04 eV on average (3 to 6% of the mean size), and by 0.2 eV at most. The lab check above isn't of these energies.", "sort": "in place of Cu", "distance_from_the_boundary's_plane_A": 0.67, "segregation_energy_eV": {"r²SCAN": -0.31, "PBEsol": -0.32, "RPBE": -0.18}}, "by_coverage": [{"guests_per_nm2": 1.3, "guests'_spacing_along_their_rows_and_between_those_A": [9.1, 8.4], "doubts": ["Some of these results are doubtful; see the notes after them."], "results": {"r²SCAN": {"specific_resistance_fOhm_m2": 0.47, "conductance_per_fOhm_m2": 0.7419, "perfect_crystal's_ballistic_conductance_per_fOhm_m2": 1.14, "percent_of_channels_reflected": 34.9, "program's_estimate_of_the_k_sum's_error_in_the_conductance_percent": 0.7}, "PBEsol": {"specific_resistance_fOhm_m2": 0.469, "conductance_per_fOhm_m2": 0.7427, "perfect_crystal's_ballistic_conductance_per_fOhm_m2": 1.14, "percent_of_channels_reflected": 34.8, "program's_estimate_of_the_k_sum's_error_in_the_conductance_percent": 0.8}, "LAK": {"specific_resistance_fOhm_m2": 0.472, "conductance_per_fOhm_m2": 0.7402, "perfect_crystal's_ballistic_conductance_per_fOhm_m2": 1.14, "percent_of_channels_reflected": 34.9, "program's_estimate_of_the_k_sum's_error_in_the_conductance_percent": 0.7}}, "clean_boundary's_specific_resistance_fOhm_m2": {"r²SCAN": 0.25, "PBEsol": 0.247, "LAK": 0.255}, "added_resistance_fOhm_m2": {"r²SCAN": 0.22, "PBEsol": 0.222, "LAK": 0.217}, "added_as_percent_of_the_clean": {"r²SCAN": 88, "PBEsol": 90, "LAK": 85}, "agreement": "All 3 methods with a value have it raise the resistance, by 85% to 90%.", "in_r²SCAN": {"guest's_neighbours_within_1.25_times_its_shortest_bonds_A": {"Cu": [2.46, 2.56, 2.56, 2.6, 2.6, 2.69, 2.69, 2.71, 2.78, 2.78, 2.83, 3.12, 3.12]}, "widening_over_the_clean_boundary_A": 0.04, "grains'_slide_from_the_start_A": 0.07, "largest_change_in_a_distance_under_3.5_A_from_the_start_A": 0.05, "guest's_Bader_charge_e": 1.25}, "notes_on_the_results": {"doubts": ["In r²SCAN and PBEsol and LAK this cell or the clean one lacks the second, refined self-consistent run, so their difference is less sure."]}}, {"guests_per_nm2": 2.61, "guests'_spacing_along_their_rows_and_between_those_A": [5.1, 7.6], "doubts": ["Some of these results are doubtful; see the notes after them."], "results": {"r²SCAN": {"specific_resistance_fOhm_m2": 0.795, "conductance_per_fOhm_m2": 0.5981, "perfect_crystal's_ballistic_conductance_per_fOhm_m2": 1.14, "percent_of_channels_reflected": 47.6, "program's_estimate_of_the_k_sum's_error_in_the_conductance_percent": 0.8}, "PBEsol": {"specific_resistance_fOhm_m2": 0.78, "conductance_per_fOhm_m2": 0.6039, "perfect_crystal's_ballistic_conductance_per_fOhm_m2": 1.14, "percent_of_channels_reflected": 47.1, "program's_estimate_of_the_k_sum's_error_in_the_conductance_percent": 0.8}, "LAK": {"specific_resistance_fOhm_m2": 0.8, "conductance_per_fOhm_m2": 0.5958, "perfect_crystal's_ballistic_conductance_per_fOhm_m2": 1.14, "percent_of_channels_reflected": 47.7, "program's_estimate_of_the_k_sum's_error_in_the_conductance_percent": 0.8}}, "clean_boundary's_specific_resistance_fOhm_m2": {"r²SCAN": 0.25, "PBEsol": 0.247, "LAK": 0.255}, "added_resistance_fOhm_m2": {"r²SCAN": 0.546, "PBEsol": 0.533, "LAK": 0.546}, "added_as_percent_of_the_clean": {"r²SCAN": 218, "PBEsol": 216, "LAK": 214}, "agreement": "All 3 methods with a value have it raise the resistance, by 214% to 218%.", "in_r²SCAN": {"guest's_neighbours_within_1.25_times_its_shortest_bonds_A": {"Cu": [2.46, 2.57, 2.57, 2.59, 2.59, 2.63, 2.69, 2.69, 2.9, 2.9, 2.92, 3.04, 3.04]}, "widening_over_the_clean_boundary_A": 0.11, "grains'_slide_from_the_start_A": 0.24, "largest_change_in_a_distance_under_3.5_A_from_the_start_A": 0.41, "guest's_Bader_charge_e": 1.23}, "notes_on_the_results": {"doubts": ["In r²SCAN and PBEsol and LAK this cell or the clean one lacks the second, refined self-consistent run, so their difference is less sure."]}}, {"guests_per_nm2": 5.21, "guests'_spacing_along_their_rows_and_between_those_A": [2.5, 7.6], "doubts": ["Some of these results are doubtful; see the notes after them."], "results": {"r²SCAN": {"specific_resistance_fOhm_m2": 0.714, "conductance_per_fOhm_m2": 0.6289, "perfect_crystal's_ballistic_conductance_per_fOhm_m2": 1.14, "percent_of_channels_reflected": 44.9, "program's_estimate_of_the_k_sum's_error_in_the_conductance_percent": 0.7}, "PBEsol": {"specific_resistance_fOhm_m2": 0.719, "conductance_per_fOhm_m2": 0.6267, "perfect_crystal's_ballistic_conductance_per_fOhm_m2": 1.14, "percent_of_channels_reflected": 45.1, "program's_estimate_of_the_k_sum's_error_in_the_conductance_percent": 0.6}, "LAK": {"specific_resistance_fOhm_m2": 0.707, "conductance_per_fOhm_m2": 0.6312, "perfect_crystal's_ballistic_conductance_per_fOhm_m2": 1.14, "percent_of_channels_reflected": 44.6, "program's_estimate_of_the_k_sum's_error_in_the_conductance_percent": 0.6}}, "clean_boundary's_specific_resistance_fOhm_m2": {"r²SCAN": 0.25, "PBEsol": 0.247, "LAK": 0.255}, "added_resistance_fOhm_m2": {"r²SCAN": 0.464, "PBEsol": 0.473, "LAK": 0.452}, "added_as_percent_of_the_clean": {"r²SCAN": 186, "PBEsol": 192, "LAK": 178}, "agreement": "All 3 methods with a value have it raise the resistance, by 178% to 192%.", "in_r²SCAN": {"guest's_neighbours_within_1.25_times_its_shortest_bonds_A": {"Ta": [2.53, 2.53], "Cu": [2.75, 2.75, 2.76, 2.77, 2.77, 2.77, 2.83, 2.83, 2.83, 2.83, 2.96, 2.96]}, "widening_over_the_clean_boundary_A": 0.21, "grains'_slide_from_the_start_A": 1.33, "largest_change_in_a_distance_under_3.5_A_from_the_start_A": 0.99, "guest's_Bader_charge_e": 0.85}, "notes_on_the_results": {"doubts": ["From its start at the searched site the grains slid by 1.3 Å, and neighbours' distances changed by up to 1.0 Å. So the boundary has changed its form, and the added resistance includes that.", "In r²SCAN and PBEsol and LAK this cell or the clean one lacks the second, refined self-consistent run, so their difference is less sure."]}}], "the_boundary": {"about": "In r²SCAN, for the clean boundary in the periodic bicrystal. A bond joins atoms within 3.05 Å. An atom is disturbed if its neighbours lie, as a root mean square, over a tenth of the shortest bond from their places in either grain.", "lattice_constants_A": [3.576, 3.576, 3.576], "energy_J_m2": 0.876, "excess_volume_A3_per_A2": 0.25, "repeat's_area_A2": 19.2, "the_boundary's_plane_is": "a glide plane", "disturbed_atoms_per_nm2": 41.7, "net_bonds_missing_per_nm2": 31.3, "shortest_distances_A": {"bicrystal": {"Cu–Cu": 2.36}, "bulk": {"Cu–Cu": 2.53}}}, "structure_at_5.21_guests_per_nm2": {"guest's_place_among_the_atoms_between_counted_from_0": 13, "repeat_in_the_plane_A": [[2.5284, 0.0, 0.0], [0.0, 7.5851, 0.0]], "lower_crystal": {"fills_the_heights_below_A": 3.108, "vectors_A": [[-2.5284, 0.0, 0.0], [0.0, -7.5851, 0.0], [1.2642, 2.107, 0.5959]], "atoms_A": [["Cu", 0.004, 6.733, 6.386]]}, "atoms_between_A": [["Cu", 1.268, 3.781, 3.409], ["Cu", 0.004, 5.894, 3.999], ["Cu", 1.268, 0.415, 4.601], ["Cu", 0.004, 2.507, 5.196], ["Cu", 1.268, 4.626, 5.778], ["Cu", 0.004, 6.751, 6.382], ["Cu", 1.268, 1.246, 7.022], ["Cu", 0.003, 3.332, 7.558], ["Cu", 1.268, 5.488, 8.121], ["Cu", 0.003, 0.006, 8.832], ["Cu", 1.268, 2.062, 9.479], ["Cu", 0.004, 4.217, 9.833], ["Cu", 1.268, 6.236, 10.504], ["Ta", 0.004, 0.811, 11.68], ["Cu", 1.268, 3.252, 11.679], ["Cu", 1.269, 6.236, 12.859], ["Cu", 0.005, 4.215, 13.526], ["Cu", 1.27, 2.06, 13.881], ["Cu", 0.006, 0.005, 14.53], ["Cu", 1.27, 5.486, 15.24], ["Cu", 0.007, 3.33, 15.799], ["Cu", 1.271, 1.245, 16.337], ["Cu", 0.007, 6.747, 16.981], ["Cu", 1.272, 4.621, 17.581], ["Cu", 0.008, 2.503, 18.162], ["Cu", 1.273, 0.412, 18.76], ["Cu", 0.009, 5.888, 19.361], ["Cu", 1.273, 3.775, 19.95], ["Cu", 0.009, 1.672, 20.551], ["Cu", 1.274, 7.151, 21.144]], "upper_crystal": {"fills_the_heights_above_A": 21.442, "vectors_A": [[2.5284, 0.0, 0.0], [0.0, 7.5851, 0.0], [-1.2642, -2.107, 0.5959]], "atoms_A": [["Cu", 0.01, 2.514, 18.164]]}}, "run_times": ["r²SCAN relaxation between two leads, in our DFT code (54 atoms): 12 s on one H200.", "r²SCAN relaxation of a bicrystal and its third vector, in our DFT code, 2 runs (80 to 160 atoms): 96 to 163 s each on 32 vCPUs (Intel Xeon).", "r²SCAN relaxation of a bicrystal and its third vector, in our DFT code, 2 runs (80 to 160 atoms): 10 s each on one H200.", "r²SCAN relaxation between two leads, in our DFT code, 3 runs (54 to 216 atoms): 110 to 290 s each on 32 vCPUs (AMD EPYC, Intel Xeon).", "r²SCAN transmission in our DFT code, 3 runs (80 to 320 atoms): 65 to 267 s each on one H100.", "PBEsol transmission in our DFT code, 3 runs (80 to 320 atoms): 58 to 227 s each on one H100.", "LAK transmission in our DFT code, 3 runs (80 to 320 atoms): 74 to 341 s each on one H100.", "r²SCAN transmission in our DFT code (80 atoms): 237 s on 32 vCPUs (AMD EPYC).", "PBEsol transmission in our DFT code (80 atoms): 201 s on 32 vCPUs (AMD EPYC).", "LAK transmission in our DFT code (80 atoms): 809 s on 32 vCPUs (Intel Xeon).", "r²SCAN relaxation of a bicrystal and its third vector, in our DFT code, 2 runs (40 atoms): 14 to 91 s each on 16 vCPUs (AMD EPYC)."]}